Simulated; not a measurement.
{"formula": "Al2Te5", "space_group": "C2/m", "property": "point defect", "of": {"defect": "As on Te's site", "site": ["Te", "4i", 0.4116, 0, 0.1242]}, "method": {"name": "DD-RSH-CAM supercell at one k-point, with the atoms held where r²SCAN+rVV10 left them after a search in PBEsol, and corrected for its size", "program": "VASP 6.6.1, with our DFT code for the band gap and the permittivities, and pydefect 0.10.1 for the correction", "known_error": "Four deep acceptors' levels were 0.4 to 1.2 eV deeper than measured."}, "notes": ["Charges from +1 to −1 were calculated, in a supercell of 49 atoms whose images lie 9.9 Å apart. There, at one mean-value k-point, away from Γ, VASP relaxed nine defect structures with PBEsol, and then, with r²SCAN+rVV10, the best at each charge that the defect held. A relaxation stops, often at its first step in the second functional, once it is predicted to gain under 4 meV more in the first or 8 meV in the second, and that gain is counted. One that runs out of steps may have up to 50 meV left. The size correction (after Kumagai and Oba) uses a static permittivity of 8 to 55 by axis. Of three sites it is on the one that is lowest at a charge of −1, by 0.02 and 0.25 eV in PBEsol. Its other charges were started only there, and on another site its levels may differ.", "Only the nearest neighbours are listed, so longer bonds may be left out.", "The remaining notes are on the crystal's structure and ground state.", "Without spin–orbit coupling, a narrow gap in r²SCAN+rVV10 of a compound of Sb, Te, Hg or Tl can be too wide as well as too narrow."], "caution": "Some of these results are doubtful; see the notes after them.", "values": {"host_band_gap_eV": 1.48, "stable_charges": [0, -1], "transition_levels": [{"charges": "0/-1", "above_valence_band_eV": null, "below_conduction_band_eV": null}]}, "structure": {"cell": {"a": 13.705, "b": 4.168, "c": 9.945, "beta": 126.79}, "sites": [["Al", "4i", 0.3726, 0, 0.5972], ["Te", "2a", 0, 0, 0], ["Te", "4i", 0.182, 0, 0.607], ["Te", "4i", 0.4116, 0, 0.1242]], "relaxed_in": "r²SCAN+rVV10", "starting_structure": "a calculated one from the Materials Project"}, "ground_state": {"method": "r²SCAN+rVV10", "program": "our DFT code", "energy_above_hull_meV_per_atom": 0, "magnetic_order": "none"}, "notes_on_the_results": {"notes": ["VASP then ran DD-RSH-CAM on three of the defect's structures and on the perfect cell, with the atoms held. Those are the states that were stable in r²SCAN or might become so, and the hybrid hasn't tested any other charge. The valence-band top is the perfect cell's highest level, moved by r²SCAN's step from its k-point to the true top, and the gap of 1.5 eV is DD-RSH-CAM's by our DFT code. These values leave out spin–orbit coupling, which narrows the ground state's gap by 0.03 eV. DD-RSH-CAM's share of exact exchange falls from 100% at short range to 10% at long range, which is the inverse of the crystal's electronic permittivity, and is half way between at 0.4 Å.", "A carrier is widely spread in the hybrid. In so small a cell its exchange with itself and the size correction then make its level too deep, so that isn't settled. In our tests such acceptors came out 0.15 to 0.35 eV deeper than measured.", "A charge of +1 isn't counted, since its last carriers are probably the band's own, which only so small a cell holds near the defect.", "As the Fermi level rises through the gap, the defect's charge seems to go from +1 to 0, then −1. (+1/0) isn't settled, and came out 0.02 eV above the valence-band top and 1.46 eV below the conduction-band bottom. (0/−1) isn't settled, and came out 0.19 eV above the valence-band top and 1.29 eV below the conduction-band bottom.", "Counting from the valence-band top, the study from r²SCAN+rVV10's energies, in HSE06's gap of 1.4 eV, has (0/−1) at 0.04 eV. That puts (0/−1) 1.38 eV below HSE06's conduction-band bottom.", "At a charge of −1, it has 1 Al at 2.42 Å and 2 Te at 2.71 Å, where Te had 1 Al at 2.57 Å and 2 Te at 3.02 Å. At a charge of 0, with one unpaired electron and 41% of the atoms' spin on four Te, it has 1 Al at 2.43 Å and 2 Te at 2.71 Å, where Te had 1 Al at 2.57 Å and 2 Te at 3.02 Å. At a charge of +1, it has 1 Al at 2.46 Å and 2 Te at 2.70 Å, where Te had 1 Al at 2.57 Å and 2 Te at 3.02 Å.", "At a charge of +1 and 0 a carrier has a wide orbital, which in so small a cell gains up to 0.16 eV too much by exchange with itself, so it may be bound that much less."]}, "run_times": {"this_property": ["Our DFT code, r²SCAN DFPT permittivity and Born charges with their ground state (7 atoms, 81 k-points, 192-point k-mesh for the density and further k-points of its own for the field's response): 43 s on 16 vCPUs (AMD EPYC).", "Our DFT code, RPA@r²SCAN dielectric matrix at one q-point with its ground state (7 atoms, 3 k-points, 949 empty bands, 150 eV screening cutoff): 12 s on 16 vCPUs (AMD EPYC).", "Our DFT code, DD-RSH-CAM single point (7 atoms, 81 k-points): 1.8 min on 16 vCPUs (AMD EPYC).", "Our DFT code, DD-RSH-CAM's screened stand-in single point with band energies (7 atoms, 81 k-points, bands at 8 k-points): 4.1 min on 16 vCPUs (AMD EPYC).", "Our DFT code, r²SCAN single point, 2 runs (7 atoms): 9 s (48 k-points) and 14 s (180 k-points) on 4 vCPUs (AMD EPYC).", "Our DFT code, r²SCAN single point with band energies, 4 runs (7 atoms): from 9 s (48 k-points, bands at 10 k-points) to 16 s (48 k-points, bands at 61 k-points) on 4 vCPUs (AMD EPYC), summing to 54 s.", "Our DFT code, HSE06 single point with band energies (7 atoms, 81 k-points, bands at 8 k-points): 2.5 min on 16 vCPUs (AMD EPYC).", "Our DFT code, r²SCAN DFPT Γ-point phonons, permittivity and Born charges with their ground state (7 atoms, 81 k-points, 192-point k-mesh for the density and further k-points of its own for the field's response): 77 s on 16 vCPUs (AMD EPYC).", "pydefect, finite-size charge corrections, 10 runs: 2 to 3 s each on 4 vCPUs, summing to 25 s.", "Its runs, timed or not, include those on the perfect crystal, and the semilocal search for the defect's structures."]}}